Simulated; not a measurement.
{"formula": "ErRh3B", "space_group": "Pm-3m", "property": "Bader charges", "method": {"name": "r²SCAN, with Bader's analysis of the density", "program": "our DFT code", "known_error": "In our tests on ten compounds of lanthanides with 4f in the core, our DFT code's charge on the lanthanide was 0.03 to 0.08 e higher than VASP's, and no other element's differed by more."}, "notes": ["A Bader charge is not an oxidation state: in a salt it's usually smaller, and in an alloy it also counts how the atoms share the space.", "Our own script averages the atoms' charges, and gives any maximum of the density on a bond between two like atoms of a non-metal or metalloid to those atoms.", "Electrons between the atoms, as in an electride, count as an atom's unless the density has a maximum there.", "The remaining notes are on the crystal's structure and ground state.", "Er is calculated as trivalent, with its 4f electrons held in the core, so their moment and levels are left out. Its PAW file is pslibrary's, regenerated with an added f projector that was set by agreement with VASP."], "caution": "The crystal's structure or ground state is in some doubt; see the notes after the results.", "structure": {"cell": {"a": 4.152}, "sites": [["Er", "1a", 0, 0, 0], ["Rh", "3c", 0, 0.5, 0.5], ["B", "1b", 0.5, 0.5, 0.5]], "relaxed_in": "r²SCAN", "starting_structure": "a measured one from the Crystallography Open Database"}, "values": {"mean_charges_e": {"Er": 1.67, "Rh": -0.54, "B": -0.05}, "mean_basin_volumes_Å3": {"Er": 13.7, "Rh": 17.2, "B": 6.4}}, "ground_state": {"method": "r²SCAN", "program": "our DFT code", "energy_above_hull_meV_per_atom": 0, "magnetic_order_without_4f_moments": "ferromagnetic", "kind_of_order_is_decided_in_this_method": false}, "notes_on_the_results": {"notes": ["The remaining notes are on the crystal's structure and ground state.", "The magnetic order is undecided, since the lowest states are too close to rank with confidence. DFT often gives a metal weak moments, outside its 4f shells, that the real one lacks, so this one's may not be real."]}, "run_times": {"this_property": ["Our DFT code, r²SCAN single point with Bader charges (5 atoms, 1,372 k-points, spin-polarised): 36 s on 4 vCPUs (AMD EPYC)."]}}